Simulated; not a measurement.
{"formula": "CsNaCuAs", "space_group": "P2_1/m", "property": "spin–orbit splittings at the band edges", "method": {"name": "r²SCAN with spin–orbit coupling", "program": "dft", "known_error": "In our tests on 11 semiconductors with no atom heavier than tellurium, r²SCAN's split-off energies were typically 5% under the measured ones (in Carrier and Wei, arXiv:cond-mat/0403409), while its gaps are usually too narrow, and its spin splittings have had only one test against measurement (Sakano et al., arXiv:1205.3005)."}, "notes": ["The bands, and so the gap, were made self-consistent with spin–orbit coupling, with no atom moved.", "The crystal has an inversion, which with time reversal keeps every level twofold, so no band's spins are split.", "Coordinates of k are in the reciprocal axes of the conventional cell."], "caution": "The crystal's structure or ground state is in some doubt; see the notes after the results.", "values": {"r²SCAN_gap_without_the_coupling_eV": 0.82, "r²SCAN_gap_with_the_coupling_eV": 0.8, "valence_top_at": "zone-boundary point k = (0, 0, 0.5)", "conduction_bottom_at": "Γ", "valence_spin_splitting_meV": 0, "valence_spin_splitting_coefficient_α_eV_Å": 0, "conduction_spin_splitting_meV": 0, "conduction_spin_splitting_coefficient_α_eV_Å": 0}, "structure": {"cell": {"a": 6.668, "b": 5.323, "c": 6.677, "beta": 100.07}, "sites": [["Cs", "2e", 0.4446, 0.25, 0.7891], ["Na", "2e", 0.908, 0.25, 0.5831], ["Cu", "2a", 0, 0, 0], ["As", "2e", 0.17, 0.25, 0.2609]], "relaxed_in": "r²SCAN+rVV10", "starting_structure": "a calculated one from the Open Quantum Materials Database"}, "ground_state": {"method": "r²SCAN+rVV10", "program": "dft", "energy_above_hull_meV_per_atom": 24, "magnetic_order": "none"}, "notes_on_the_results": {"notes": ["Without the coupling, neither edge is a threefold level that lies clear of the other bands, so no split-off energy is given.", "The remaining notes are on the crystal's structure and ground state.", "At its size, the gap in r²SCAN+rVV10 is typically 20 to 40% too narrow, by our tests, and can be under half the real one."]}, "run_times": {"this_property": ["r²SCAN single point, 2 runs (8 atoms): 6 s (48 k-points) and 22 s (168 k-points) on 4 vCPUs (Intel Xeon).", "r²SCAN single point with band energies (8 atoms, 90 k-points, bands at 172 k-points): 20 s on 16 vCPUs (Intel Xeon).", "r²SCAN single point with band energies (8 atoms, 90 k-points, bands at 18 k-points): 20 s on 4 vCPUs (Intel Xeon).", "r²SCAN+SOC single point with band energies (8 atoms, 75 k-points, with a search for the band edges over many further k-points): 9 s on 16 vCPUs (AMD EPYC).", "Together these used 11 vCPU-minutes."]}}